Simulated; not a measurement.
{"formula": "H2S·2HF", "space_group": "P1", "property": "effective masses", "method": {"name": "r²SCAN+rVV10 without spin–orbit coupling or phonons, as the bare bands' conductivity masses, averaged over each edge's carriers at 300 K", "program": "The DFT code and BoltzTraP2 26.3.1", "known_error": "We have no test on crystals of molecules, whose masses depend strongly on the functional, and whose real carriers often hop as small polarons."}, "notes": ["A carrier's mass is the harmonic mean over directions.", "The distance to the next band is the least at one k-point, among the states within 0.1 eV of the edge.", "The remaining notes are on the crystal's structure and ground state.", "In a crystal of molecules, the gap in r²SCAN+rVV10 was typically 35 to 45% narrower than by G₀W₀ in our tests."], "caution": "The crystal's structure or ground state is in some doubt; see the notes after the results.", "structure": {"cell": {"a": 4.527, "b": 4.04, "c": 4.959, "alpha": 93.07, "beta": 85.35, "gamma": 79.53}, "sites": [["H", "1a", 0, 0, 0], ["H", "1a", 0.2541, 0.7805, 0.5144], ["H", "1a", 0.6613, 0.4852, 0.3386], ["H", "1a", 0.7662, -0.0515, 0.6915], ["S", "1a", 0.969, 0.7467, 0.8226], ["F", "1a", 0.3918, 0.7859, 0.3511], ["F", "1a", 0.8295, 0.3117, 0.3597]], "relaxed_in": "r²SCAN+rVV10", "starting_structure": "a calculated one from the Alexandria database"}, "values": {"electron_mass_mₑ": 0.55, "electron_masses_by_direction_mₑ": {"at 16° from the normal to the bc plane": 0.47, "at 25° from [11−1]": 0.56, "at 16° from [011]": 0.66}, "electron_density_of_states_mass_mₑ": 0.55, "effective_density_of_conduction_states_at_300_K_per_cm3": 1e+19, "conduction_bottom_at": "Γ", "distance_to_the_next_conduction_band_eV": 1.62, "hole_mass_mₑ": 2.5, "hole_masses_by_direction_mₑ": {"at 12° from [10−1]": 1.1, "at 17° from [1−11]": 5.7, "at 15° from [011]": 8.0}, "hole_density_of_states_mass_mₑ": 3.2, "effective_density_of_valence_states_at_300_K_per_cm3": 1.5e+20, "valence_top_at": "Γ", "distance_to_the_next_valence_band_eV": 1.86}, "ground_state": {"method": "r²SCAN+rVV10", "program": "dft", "energy_above_hull_meV_per_atom": 31, "magnetic_order": "none"}, "notes_on_the_results": {"notes": ["The remaining notes are on the crystal's structure and ground state.", "The crystal's relaxation moved far from the starting structure."]}, "run_times": {"this_property": ["r²SCAN+rVV10 single point with band energies, 5 runs (7 atoms, 120 k-points): from 6 s (bands at 320 k-points) to 11 s (bands at 302 k-points) on 16 vCPUs (Intel Xeon), summing to 38 s.", "BoltzTraP2, band interpolation and Boltzmann transport (7 atoms, 2 bands, 823 irreducible k-points): 22 s on 4 vCPUs (AMD EPYC).", "Together these used 12 vCPU-minutes."]}}